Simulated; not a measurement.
{"formula": "Hf2PtGe2", "space_group": "C2/m", "property": "optical response and colour of a metal", "method": {"name": "r²SCAN", "program": "dft", "known_error": "In our tests on 21 metals, its reflectance near 633 nm missed the measured one by 4 percentage points in the median, but by 19 to 28 in copper, TiN and AuAl₂, and in an earlier test by 38 in VN."}, "notes": ["The spectrum is that of independent particles, without local fields or spin–orbit coupling. The free electrons' damping isn't calculated, but taken as 0.1 eV. The transitions between bands are smeared by 0.1 eV, and their lifetimes, which would smooth peaks and dips, are left out.", "A reflectance is a flat surface's at normal incidence, and the colour is that of its mirror reflection in daylight. They and ε are means over polarisations. The film is free-standing and has that mean ε, and the sunlight is AM1.5G. The sphere is far smaller than the wavelength, and a value for a range is a mean over photon energy.", "The lowest plasmon is taken as the first energy at which ε₁ rises through zero with an ε₂ under 2, or under 5 if that zero is sharp. The strongest peak of energy loss can lie far higher. Over 8 eV ε₁ often grazes zero, so the plasmon can be many eV wide, and another zero could have counted. Its energy hasn't been tested against measurement."], "values": {"unscreened_plasma_energy_of_free_electrons_eV": 2.66, "least_unscreened_plasma_energy_over_polarisations_eV": 2.39, "polarisation_of_plasmon_and_onset": "in the direction in which the crystal conducts best", "lowest_plasmon_eV": 18.76, "interband_onset_eV": null, "reflectance_percent": {"450 nm": 51, "550 nm": 50, "633 nm": 50, "650 nm": 50}, "permittivity_at_633_nm": {"ε1": 7.3, "ε2": 20}, "interband_ε2": {"0.5 eV": 40, "0.75 eV": 40, "1 eV": 36, "1.25 eV": 26, "1.5 eV": 24, "2 eV": 20, "3 eV": 17, "5 eV": 11}, "colour_CIELAB": {"L*": 76, "a*": 0, "b*": -1, "C*": 1}, "sunlight_absorbed_by_an_opaque_piece_percent": 47, "daylight_through_a_10_nm_film_percent": 21, "width_of_hyperbolic_range_eV": 0.0, "absorption_of_a_small_sphere_in_water_um2_per_um3": {"400 to 700 nm": 11, "700 to 1350 nm": 4.5}, "mean_interband_ε2_from_800_to_2500_nm": 33}, "structure": {"cell": {"a": 9.999, "b": 4.048, "c": 9.825, "beta": 117.1}, "sites": [["Hf", "4i", 0.0091, 0, 0.1832], ["Hf", "4i", 0.1808, 0, 0.604], ["Pt", "4i", 0.2863, 0, 0.1682], ["Ge", "4i", 0.3602, 0, 0.9475], ["Ge", "4i", 0.455, 0, 0.6101]], "relaxed_in": "r²SCAN", "starting_structure": "a guess, made by putting other elements into a known structure and scaling its cell"}, "ground_state": {"method": "r²SCAN", "program": "dft", "energy_above_hull_meV_per_atom": 114, "magnetic_order": "none"}, "notes_on_the_results": {"notes": ["The free electrons' plasma energy is 2.66 eV (2.9 at 22° from a, 2.7 along b and 2.4 at 49° from c). The plasmon is given for light polarised in the direction in which the crystal conducts best. That polarisation's ε₁ first rises through zero at 0.46 eV, but with an ε₂ of 41 that is too damped to count as a plasmon. The lowest zero that is sharp, or has little loss, is the plasmon at 18.76 eV.", "For light polarised in the direction in which the crystal conducts best, the ε₂ of the transitions between bands is already over 1 at 0.3 eV, the lowest energy that is looked at, so no onset is given. A clear window, in which it stays under 1 just above the plasmon, is looked for only where the plasmon lies under 5 eV.", "At 633 nm, depending on the polarisation, the reflectance runs from 49 to 51%, a contrast of 2 points.", "The absorption of a small sphere of it in water has no strong, clear peak between 0.5 and 5 eV, but rises to 44 μm² per μm³ by 5 eV. The sphere's plasmon needs ε₁ near −3.5 and a small ε₂.", "From 5.10 eV to 6.25 eV, ε₁ is negative for one polarisation and positive for another, and that is the widest of several such stretches. But to count as hyperbolic it has to be larger in size than ε₂ in both, and no such range is 0.05 eV wide. Within that stretch it comes nearest at 5.60 eV, where ε is −1.8 + 12i at 42° from c and 1.6 + 10i at 15° from a."]}, "run_times": {"this_property": ["r²SCAN single point with independent-particle optics (10 atoms, 450 k-points, 182 bands, k·p interpolation between the k-points): 2.6 min on 16 vCPUs (Intel Xeon)."]}}